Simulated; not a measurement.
{"formula": "GaGeTe", "space_group": "R-3m", "property": "point defect", "of": {"defect": "O on Te's site"}, "method": {"name": "r²SCAN+rVV10 supercell at one k-point, searched from several starting structures in PBEsol, corrected for its size, and set against HSE06's band edges", "program": "VASP 6.6.1, with our DFT code for the band edges and the permittivity, and pydefect 0.10.1 for the correction", "known_error": "This sort of defect wasn't checked systematically, but donors' levels deeper than 0.1 eV were 0.4 eV from measured ones on average, and anion vacancies' 0.6 eV; formation energies were 0.5 eV off for Schottky and Frenkel pairs, nearly all in halides, and a like calculation of neutral oxygen vacancies was 0.8 eV off."}, "notes": ["O₂ is taken as no richer than at 1000 K and 1 bar, and all else is at 0 K.", "The remaining notes are on the crystal's structure and ground state.", "Without spin–orbit coupling, a narrow gap in r²SCAN+rVV10 of a compound of Sb, Te, Hg or Tl can be too wide as well as too narrow."], "caution": "Some of these results are doubtful; see the notes after them.", "structure": {"cell": {"a": 4.05, "c": 35.078}, "sites": [["Ga", "6c", 0, 0, 0.2472], ["Ge", "6c", 0, 0, 0.178], ["Te", "6c", 0, 0, 0.3835]], "relaxed_in": "r²SCAN+rVV10", "starting_structure": "a calculated one from the Materials Project"}, "values": {"host_band_gap_eV": 0.9, "stable_charges": [0], "transition_levels": [], "formation_energy_with_fermi_level_at_valence_band_top_eV": {"0": 1.27, "-1": 2.38, "-2": 3.23}, "formation_energy_with_fermi_level_in_mid_gap_eV": 1.27, "growth_for_these_energies": {"favours_the_defect": "most", "chemical_potentials_from_elements_at_0_K_eV": {"O": -3.54, "Te": -0.78}, "in_equilibrium_with": ["elemental Ge", "solid Ga₂O₃ from the Materials Project", "solid Ga₂GeTe from Alexandria"]}}, "ground_state": {"method": "r²SCAN+rVV10", "program": "our DFT code", "energy_above_hull_meV_per_atom": 0, "magnetic_order": "none"}, "notes_on_the_results": {"notes": ["Charges from +2 to −2 were calculated, in a supercell of 48 atoms whose images lie 10.7 Å apart. There, at one mean-value k-point, away from Γ, VASP relaxed 16 defect structures with PBEsol, and then, with r²SCAN+rVV10, the best at each charge that the defect held. A relaxation stops, often at its first step in the second functional, once it is predicted to gain under 4 meV more in the first or 8 meV in the second, and that gain is counted. One that runs out of steps may have up to 50 meV left. The size correction (after Kumagai and Oba) uses a static permittivity of 8.3 to 12.7 by axis, from our DFT code's perturbation theory with r²SCAN. That functional gives this crystal a direct gap of only 0.55 eV, so the permittivity is a rough one, from a coarse k-mesh that avoids the points of high symmetry.", "Aligned by the mean electrostatic potential, HSE06's valence-band top lies 0.15 eV below r²SCAN+rVV10's, and its conduction-band bottom 0.20 eV above r²SCAN+rVV10's, whose gap is 0.54 eV with the supercell's settings. These values leave out spin–orbit coupling, which narrows the ground state's gap by 0.07 eV. Unless it is said below, a deep level stays put while those edges move, so its depth changes by that edge's shift.", "The defect is neutral at every Fermi level, with no level in the gap. No negative state was found to be stable in the gap (though the crossing (0/−2) lies only 0.09 eV inside the conduction band).", "At a charge of 0, it has 3 Ga at 1.99 Å, where Te had 3 Ga at 2.66 Å, and lies 1.0 Å off the site.", "At a charge of −2 it or the atoms near it can rearrange, but the best such structure that was found misses being stable by 0.17 eV where it comes nearest: it has 3 Ga at 1.90 to 2.11 Å, where Te had 3 Ga at 2.66 Å, and lies 1.1 Å off the site, and one Ga atom has moved 1.1 Å towards the defect's site.", "With the Fermi level at the valence-band top, the formation energy is 5.48 eV at a charge of +2. By these runs that charge is never stable, and in a larger cell the defect may not keep it.", "At a charge of −1, where it isn't stable, the last carriers may be the band's own, which only so small a cell holds near the defect. An electron that might trap itself beside it wasn't sought. Only the nearest neighbours are listed, so longer bonds may be left out."]}, "run_times": {"this_property": ["Our DFT code, r²SCAN single point, 2 runs (6 atoms): 6 s (64 k-points) and 7 s (338 k-points) on 4 vCPUs (AMD EPYC).", "Our DFT code, r²SCAN single point with band energies, 3 runs (6 atoms): from 7 s (98 k-points, bands at 4 k-points) to 13 s (169 k-points, bands at 88 k-points) on 4 vCPUs (AMD EPYC), summing to 29 s.", "Our DFT code, HSE06 single point with band energies (6 atoms, 100 k-points, bands at 2 k-points): 15 min on 16 vCPUs (AMD EPYC).", "Our DFT code, r²SCAN DFPT permittivity and Born charges with their ground state (6 atoms, 64 k-points): 5.6 min on 4 vCPUs (AMD EPYC).", "Our DFT code, r²SCAN DFPT Γ-point phonons with their ground state (6 atoms, 64 k-points): 9.0 min on 4 vCPUs (AMD EPYC).", "pydefect, finite-size charge corrections, 17 runs: 1 to 3 s each on 4 vCPUs, summing to 34 s.", "Its runs, timed or not, include those on the perfect crystal, and any on an element, but not those behind its hull of competing phases."]}}